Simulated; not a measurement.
{"formula": "Ni2SiO4", "space_group": "Fd-3m", "property": "relaxed structure and ground state", "method": {"name": "HSEsol", "program": "dft", "in_general": "The crystal is relaxed with density functional theory in a plane-wave PAW code, using HSEsol, a hybrid of PBEsol with a quarter of exact exchange at short range, with spin. DFT starts from a learned potential's guess (PET-MAD or PET-OMat) where that lies near the starting structure, and from the starting structure too where the guess goes far. A few collinear magnetic orders are tried wherever a moment survives, and the relaxation keeps the starting symmetry unless such an order lowers it. All this is at 0 K, for perfectly ordered crystals, without zero-point energy, spin–orbit coupling, a Hubbard U or long-range dispersion forces. Here r²SCAN relaxes each crystal first and searches its magnetic orders. HSEsol then relaxes it again on a coarser k-mesh, and its energy is corrected to the usual mesh by the change that r²SCAN shows between the two. In HSE06, where we tested it, that leaves an error of about 2 meV per atom in an insulator, and up to 20 in a metal. Where both functionals give a crystal no moments and a gap of over 0.15 eV, and r²SCAN shows that the coarser mesh displaces its structure, that is corrected in the same way.", "caveats": ["Elemental Ni's magnetic order and energy are in doubt, since its d orbitals have several states. In our tests in HSE06, a ferromagnet of lower symmetry lay 0.05 eV per atom below the cubic one that was compared.", "HSEsol keeps HSE06's screening length, which HSE06's authors chose partly by its agreement with 13 solids' measured band gaps, and this crystal may have been among them."]}, "notes": ["Elemental Ni's magnetic order and energy are in doubt, since its d orbitals have several states. In our tests in HSE06, a ferromagnet of lower symmetry lay 0.05 eV per atom below the cubic one that was compared."], "structure": {"origin_choice": 2, "cell": {"a": 7.974}, "sites": [["Ni", "16c", 0, 0, 0], ["Si", "8b", 0.375, 0.375, 0.375], ["O", "32e", 0.2557, 0.2557, 0.2557]], "relaxed_in": "HSEsol", "starting_structure": "a measured one from the Crystallography Open Database", "before_relaxation": {"space_group": "Fd-3m", "origin_choice": 2, "cell": {"a": 8.045}, "sites": [["Ni", "16c", 0, 0, 0], ["Si", "8b", 0.375, 0.375, 0.375], ["O", "32e", 0.2561, 0.2561, 0.2561]]}}, "values": {"volume_Å3_per_atom": 9.06, "density_g_per_cm3": 5.49, "formation_energy_eV_per_atom": -2.145, "band_gap_eV": 4.79, "least_direct_gap_eV": 4.83, "magnetic_order": "antiferromagnetic", "net_spin_moment_μB_per_formula_unit": 0.0, "largest_atomic_spin_moment_μB": 1.7}, "measured": ["Measured at 293 K: a = 8.045 Å (Yamanaka, Physics and Chemistry of Minerals, 1986; COD 9005817). That crystal was made under high pressure. The relaxed volume is 2.6% smaller. In the measured cell, the relaxed fractional coordinates put every atom within 0.01 Å of its measured place."], "notes_on_the_results": {"notes": ["Relaxed Ni₂SiO₄: space group Fd-3m, 14 atoms in the primitive cell, 9.06 Å³ per atom, 5.49 g/cm³", "Neighbours: Ni has 6 O at 2.04 Å [NiO₆ octahedron]. Si has 4 O at 1.65 Å [SiO₄ tetrahedron]. O has 1 Si at 1.65 Å and 3 Ni at 2.04 Å. The shortest Ni–Ni distance is 2.82 Å, Ni–Si 3.31 Å and Si–Si 3.45 Å.", "Formation energy: −2.145 eV per atom, from ferromagnetic fcc Ni (space group Fm-3m), Si (space group Fd-3m) and O₂ molecules.", "Magnetism: antiferromagnetic, with no net moment. Spins are opposed in 1/3 of the Ni–Ni pairs at 2.82 Å. The spins form (100) layers 2.0 Å apart, two up and two down. The moments within atomic spheres, whose radii are about 0.4 of each atom's shortest bond and so grow with it, are Ni ±1.70; O ±0.11 and ±0.04 μB. r²SCAN searched the magnetic orders from seven collinear starts, and its best with opposed spins was then relaxed in HSEsol, as were parallel spins. In HSEsol it lies 1.8 meV per Ni below them. In r²SCAN itself, the best order with opposed spins lies 3.6 meV per Ni below parallel spins.", "r²SCAN had relaxed the crystal to 9.28 Å³ per atom.", "Band gap (HSEsol): 4.79 eV, indirect. The least direct gap is 4.83 eV. That is in the zone of the magnetic cell, which is twice as large as the crystal's primitive cell and folds its bands. On this structure r²SCAN's gap is 2.66 eV, and its least direct gap is 2.69 eV."]}, "run_times": {"this_calculation": ["r²SCAN single point, 14 runs: from 3 s (14 atoms, 4×4×4 k-mesh, light settings) to 96 s (28 atoms, 216 k-points, spin-polarised) on 4 vCPUs, summing to 3.5 min.", "r²SCAN single point (28 atoms, 150 k-points, spin-polarised): 16 s on 16 vCPUs (Intel Xeon).", "r²SCAN relaxation, 2 runs (spin-polarised, 4 steps): 9 s (14 atoms, 4×4×4 k-mesh) and 44 s (28 atoms, 216 k-points) on 4 vCPUs.", "HSEsol single point, 5 runs (spin-polarised): from 27 s (14 atoms, 4×4×4 k-mesh) to 5.0 min (28 atoms, 32 k-points) on 16 vCPUs (AMD EPYC), summing to 11 min.", "PBEsol+U single point, 2 runs (spin-polarised): 6 s (14 atoms, 3×3×3 k-mesh) and 21 s (28 atoms, 18 k-points) on 4 vCPUs (Intel Xeon Platinum 8259CL).", "HSEsol relaxation, 2 runs (spin-polarised): 2.5 min (14 atoms, 4×4×4 k-mesh, 4 steps) and 11 min (28 atoms, 32 k-points, 5 steps) on 16 vCPUs.", "r²SCAN single point with band energies, 2 runs (28 atoms, 150 k-points, spin-polarised): 34 s (bands at 49 k-points) and 38 s (bands at 8 k-points) on 16 vCPUs (Intel Xeon).", "Together these used 7.4 vCPU-hours."]}}